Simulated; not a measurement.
{"formula": "YPdPt4", "space_group": "P-6m2", "property": "Bader charges", "method": {"name": "r²SCAN, with Bader's analysis of the density", "program": "our DFT code", "known_error": "In our tests on over 100 crystals, our DFT code's and VASP's mean charges of an element differed by 0.01 e in the median, and by about 0.3 e at most, in perchlorates, where our DFT code's match a calculation with all the electrons."}, "notes": ["Sites are numbered by element in the order of the structure's list, and are given only where an element's atoms differ by 0.05 e or more.", "A Bader charge is not an oxidation state: in a salt it's usually smaller, and in an alloy it also counts how the atoms share the space.", "Our own script averages the atoms' charges, and gives any maximum of the density on a bond between two like atoms of a non-metal or metalloid to those atoms.", "Electrons between the atoms, as in an electride, count as an atom's unless the density has a maximum there.", "The values leave out spin–orbit coupling."], "values": {"mean_charges_e": {"Y": 1.97, "Pd": -0.23, "Pt": -0.44}, "charges_of_unlike_sites_e": {"Pt1": -0.52, "Pt2": -0.41}, "mean_basin_volumes_Å3": {"Y": 15.2, "Pd": 16.2, "Pt": 19.1}}, "structure": {"cell": {"a": 5.293, "c": 4.44}, "sites": [["Y", "1a", 0, 0, 0], ["Pd", "1c", "1/3", "2/3", 0], ["Pt", "1e", "2/3", "1/3", 0], ["Pt", "3k", 0.4996, 0.5004, 0.5]], "relaxed_in": "r²SCAN", "starting_structure": "a guess, made by putting other elements into another crystal's structure, and relaxing or resizing it with learned potentials"}, "ground_state": {"method": "r²SCAN", "program": "our DFT code", "energy_above_hull_meV_per_atom": 40, "magnetic_order": "none"}, "notes_on_the_results": {"notes": ["The remaining notes are on the crystal's structure and ground state.", "The crystal lies 40 meV per atom above another structure of this formula, one from OQMD in space group F-43m."]}, "run_times": {"this_property": ["Our DFT code, r²SCAN single point with Bader charges (6 atoms, 1,100 k-points): 34 s on 4 vCPUs (Intel Xeon)."]}}